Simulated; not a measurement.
{"formula": "LaMgSi", "space_group": "C2/m", "property": "relaxed structure and formation energy", "method": {"name": "r²SCAN", "program": "dft", "known_error": "On alloys and other crystals with few anions or none in our tests, it missed measured formation enthalpies by 0.05 eV per atom and volumes by 1.5% on average. Its competing phases and elements may have used any of our builds. Put on one zero, their energies agreed within 0.13 meV per atom in nine of ten, but about one magnetic run in fifty ended in another state."}, "notes": ["A learned potential took the relaxation's first steps, and DFT finished it. No distortion of lower symmetry was looked for, except any that an order of spins or orbitals brings, so the crystal may be unstable against one.", "The hull is built from a list of measured and predicted phases of these elements, in the same method. Most of those were relaxed by a learned potential and then loosely by DFT, which in a few left the potential's cell as it was.", "The states at the Fermi level are averaged over about 0.1 eV.", "The formation energy is relative to double hcp La, hcp Mg and diamond Si."], "values": {"formation_energy_eV_per_atom": -0.538, "energy_above_hull_meV_per_atom": 66, "cohesive_energy_eV_per_atom": 3.97, "band_gap_eV": 0.0, "states_at_fermi_level_per_eV_per_atom": 0.39, "unenhanced_sommerfeld_coefficient_mJ_per_K2_per_mol_of_atoms": 0.92, "density_g_per_cm3": 4.27, "volume_Å3_per_atom": 24.79, "magnetic_order": "none", "dimensions_of_bonding": 3, "is_polar": false, "nearest_neighbours_Å": {"Si–Si": 2.67, "Mg–Si": 2.76, "La–Si": 3.14}, "neighbours": {"La": "5 Si (2 at 3.14, 1 at 3.22 and 2 at 3.26 Å), 6 Mg (2 at 3.46, 3 at 3.55 and 1 at 3.57 Å) and 3 La (1 at 3.81 and 2 at 3.91 Å)", "Mg": "3 Si (2 at 2.76 and 1 at 2.79 Å), 3 Mg (2 at 3.25 and 1 at 3.59 Å) and 6 La (2 at 3.46, 3 at 3.55 and 1 at 3.57 Å)", "Si": "1 Si at 2.67 Å, 3 Mg (2 at 2.76 and 1 at 2.79 Å) and 5 La (2 at 3.14, 1 at 3.22 and 2 at 3.26 Å)"}, "lowest_mixture_of_other_formulas": [{"formula": "La2MgSi2", "space_group": "P4/mbm", "share_of_atoms": 0.833, "formation_energy_eV_per_atom": -0.724, "structure_is_from": "the Materials Project"}, {"formula": "Mg", "share_of_atoms": 0.167}], "energy_above_that_mixture_meV_per_atom": 66}, "structure": {"cell": {"a": 11.237, "b": 4.394, "c": 7.509, "beta": 126.64}, "sites": [["La", "4i", 0.071, 0, 0.3246], ["Mg", "4i", 0.3136, 0, 0.9171], ["Si", "4i", 0.3571, 0, 0.3245]], "relaxed_in": "r²SCAN", "before_relaxation": {"source": "a calculated one from the Alexandria database", "space_group": "C2/m", "cell": {"a": 11.17, "b": 4.393, "c": 7.502, "beta": 126.57}, "sites": [["La", "4i", 0.0714, 0, 0.3248], ["Mg", "4i", 0.3152, 0, 0.9166], ["Si", "4i", 0.3599, 0, 0.3279]]}}, "notes_on_the_results": {"notes": ["Another structure of this formula, one from Alexandria in space group I4/mmm, lies 42 meV per atom below the crystal. That structure has a formation energy of −0.579 eV per atom and 24.9 Å³ per atom, and is listed with 6 atoms in its primitive cell. On its own mesh of k-points, that structure's gap is zero in r²SCAN.", "No lower state came from starting with parallel or opposed spins. The first, coarse run had moments, which died in the relaxation."]}, "run_times": {"relaxation_and_ground_state": ["The learned potential PET-MAD, first guess at the structure, which DFT may not use (6 atoms): 10 s on 4 vCPUs (AMD EPYC).", "r²SCAN single point, 9 runs (6 atoms): from 4 s (240 k-points, light settings) to 40 s (240 k-points, spin-polarised, light settings) on 4 vCPUs, summing to 3.0 min.", "r²SCAN single point, 4 runs (12 atoms, spin-polarised, light settings): from 11 s (128 k-points) to 29 s (120 k-points) on 16 vCPUs (Intel Xeon), summing to 72 s.", "r²SCAN relaxation, 2 runs (6 atoms, 288 k-points, spin-polarised, 6 steps): 34 to 37 s each on 16 vCPUs (Intel Xeon).", "r²SCAN single point with band energies (6 atoms, 360 k-points, bands at 396 k-points): 6 s on 16 vCPUs (AMD EPYC).", "Together these used 52 vCPU-minutes."]}}